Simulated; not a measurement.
{"material": "amorphous SiO₂/largely crystalline HfO₂ with an oxide layer of 75% Tc and 25% Zr", "family": "dipole layers between amorphous silica and largely crystalline hafnia", "design": {"dopant": "Tc", "codopant": "Zr", "share": 25}, "added_cations_1e14_per_cm2": {"Tc": 5.44, "Zr": 1.81}, "method": "Learned potentials made this structure. NEP89 quenched the two films, and PET-MAD relaxed them, and then, with every mass set to 25 u, melted the middle of the stack at 5000 K, held it at 3200 K for 4.5 ps, cooled it to 1400 K in 9 ps and then to 100 K, and relaxed it. r²SCAN at 500 eV (PAW, Γ point, dipole correction) then relaxed it for up to 12 steps, towards 0.12 eV/Å. Atoms tagged 0 stayed where the potentials put them, and those tagged 2 moved as one body. The undoped stacks' and crystalline oxides' values were calculated beforehand in the DFT code, with the same PAW files. A threshold shift is the vacuum step of a blank, which is the same stack with a layer of HfO₂, less this stack's. In trials with Tc alone, no chain of bonds joined the silica to the hafnia in 8 of 11 cells. The shift of such a cell is that of two separate faces with the oxide between them, and not of a bonded gate stack.", "check_against_measurements": "This method missed its check: for six elements, differences between mean shifts were 0.32 V off, where 0.25 was allowed and predicting no change gives 0.44. That supports a large change's direction, and not its size. The other quantities are unchecked. No measured shift was compared for Tc. No measured shift was compared for Zr.", "limits": "There is no silicon channel, gate metal or fixed charge, and the layer was put at the interface by hand. The potentials have no explicit long-range electrostatics. PET-MAD's energies favour large dipoles more than r²SCAN's do, so it probably exaggerates differences between layers. The slab's free faces can set its gap. The melt's height is fixed by an assumed volume for each oxide, which the added thickness mostly repeats.", "note": "This is one small glass. Its step scatters from glass to glass by 0.6 to 1.2 V, depending on the layer, so only the mean of many is a prediction. A state's shares are as the DFT code divides it among the atoms, and another division would give other shares.", "zero_of_the_shifts": "The blank only adds HfO₂ to HfO₂, which should shift nothing, yet its vacuum step lies 0.26 ± 0.05 V from that of the stack with no layer, for an unknown cause. So the zero of these shifts is unsure by about that much, and those from the blank were mostly more negative than the measured ones. This layer's mean shift is negative from the blank and positive from the stack with no layer, so the calculation doesn't show which way it moves a threshold.", "r2SCAN": {"vacuum_step_hafnia_less_silica_eV": -0.759, "slab_gap_eV": 1.0, "highest_filled_state_shares": {"O": 0.96, "Si": 0.0, "Hf": 0.04, "Tc": 0.0, "Zr": 0.0}, "lowest_empty_state_shares": {"O": 0.48, "Si": 0.01, "Hf": 0.01, "Tc": 0.5, "Zr": 0.0}, "threshold_shift_V": -0.239, "largest_force_left_eV_per_angstrom": 0.118, "dopants": {"Tc": {"effective_coordination_number": 3.95, "oxygen_bond_angstrom": 1.722, "share_of_its_oxygens_on_Si": 0.08, "share_of_its_oxygens_on_Hf": 0.5}, "Zr": {"effective_coordination_number": 4.46, "oxygen_bond_angstrom": 2.039, "share_of_its_oxygens_on_Si": 0.36, "share_of_its_oxygens_on_Hf": 0.45}}, "Si_O_Si_bridges": 45, "oxygens_on_one_Si": 6, "O_O_bonds": 0}, "structure_from_the_learned_potentials": {"cell_angstrom": [10.5, 10.5, 32.0], "elements": "O O Si Si Si Si O Si O O O Si O O O O O O O O Si Si Si Si O O O O O O O Si O O O O O O Si O Si O O O Si Si Si Si O O Si Si Si O O O Si O O O O O O Si Si Si O O O O O O Hf O O O Hf O Hf O O Hf Hf O Hf O O O O Hf O Hf Hf O O O O O O O O O O O O O O O O Hf O O Hf Hf O Hf O O O O Hf Hf Hf O Hf Hf Hf Hf O O O O O O Hf O O O O Hf Hf O O Hf Tc Tc O O Zr O O Tc O O O Tc O O O O O O O Tc O O O O Zr Tc O O O O O O O", "tags": "010000111110011101010010010000100010011011011011111011111011000100110000112111222221222122211122112221212111111212222112121212211211222112112121111111111111111111111111111111111", "positions_angstrom": [[1.488, 1.186, 7.12], [3.723, 1.523, 10.03], [5.208, 3.607, 6.465], [2.001, 6.512, 8.686], [0.108, 1.765, 7.815], [2.524, 10.424, 6.895], [0.513, 3.499, 11.152], [8.152, 0.763, 12.191], [3.587, 3.364, 11.89], [4.185, 0.934, 12.625], [10.499, 0.702, 18.08], [10.142, 4.735, 8.115], [2.964, 9.984, 8.413], [9.339, 8.164, 10.376], [4.767, 9.746, 10.429], [9.682, 1.262, 11.907], [0.076, 7.246, 5.321], [4.7, 5.648, 12.752], [6.92, 10.474, 6.333], [5.853, 9.014, 12.824], [5.449, 0.636, 6.667], [6.545, 5.991, 6.606], [3.806, 4.942, 11.617], [3.738, 6.014, 6.33], [5.057, 3.62, 8.081], [6.588, 3.998, 10.291], [7.717, 6.801, 5.85], [5.443, 2.107, 5.988], [2.614, 6.814, 5.497], [1.752, 9.341, 5.963], [2.212, 7.44, 9.925], [5.653, 4.68, 9.144], [9.348, 0.839, 7.306], [1.266, 7.563, 7.689], [6.591, 7.985, 10.508], [9.539, 5.99, 7.294], [3.376, 6.123, 7.914], [3.884, 7.862, 11.758], [9.825, 4.574, 10.958], [9.103, 8.836, 6.436], [5.299, 8.578, 11.386], [0.226, 1.58, 9.43], [10.342, 3.314, 7.335], [7.118, 1.933, 11.785], [7.171, 3.529, 11.731], [9.23, 7.217, 6.25], [3.296, 1.824, 11.548], [5.814, 5.272, 13.837], [4.427, 5.202, 10.128], [9.245, 4.494, 9.434], [0.38, 1.889, 11.031], [4.172, 0.146, 9.292], [2.392, 7.319, 11.507], [8.654, 4.088, 11.916], [10.252, 6.029, 11.423], [1.084, 8.078, 12.105], [10.043, 7.593, 11.747], [7.96, 9.428, 8.53], [1.762, 1.341, 11.687], [7.841, 10.135, 11.095], [6.523, 4.466, 6.039], [3.907, 4.44, 5.902], [3.986, 0.092, 6.147], [7.918, 8.907, 10.072], [1.427, 7.761, 6.073], [8.323, 10.082, 7.104], [9.108, 4.664, 17.988], [2.403, 5.721, 11.801], [5.176, 6.732, 6.139], [1.083, 5.178, 8.726], [6.45, 5.825, 8.257], [5.37, 0.556, 8.286], [7.34, 6.52, 22.509], [4.926, 6.724, 20.91], [7.511, 4.289, 24.857], [7.968, 10.478, 17.926], [7.332, 9.777, 22.323], [5.866, 2.034, 14.889], [7.512, 8.07, 26.236], [0.516, 6.824, 24.654], [4.012, 4.295, 24.866], [5.762, 5.406, 25.14], [4.01, 8.073, 26.241], [7.838, 9.114, 15.736], [5.762, 0.162, 25.148], [0.512, 4.294, 24.866], [9.261, 1.524, 26.628], [0.31, 4.293, 21.772], [2.26, 1.529, 26.636], [4.011, 2.825, 26.26], [5.762, 1.526, 26.626], [0.597, 6.417, 22.487], [3.404, 9.799, 19.798], [5.716, 0.324, 23.02], [2.262, 9.222, 26.672], [2.261, 3.974, 26.679], [8.048, 7.78, 18.54], [7.2, 0.264, 20.673], [9.258, 3.97, 26.678], [0.514, 9.548, 24.856], [4.004, 1.576, 24.673], [3.644, 9.023, 21.617], [2.26, 6.779, 26.619], [6.045, 8.18, 23.024], [7.51, 1.572, 24.671], [7.182, 5.152, 20.92], [9.193, 10.207, 22.939], [5.618, 5.545, 23.006], [9.649, 9.446, 19.999], [6.206, 7.64, 19.57], [1.614, 10.496, 20.366], [4.0, 6.824, 24.655], [6.312, 1.312, 19.283], [0.513, 8.072, 26.241], [5.764, 9.217, 26.668], [2.262, 0.167, 25.154], [7.512, 9.544, 24.85], [0.707, 8.257, 22.084], [7.888, 0.224, 13.703], [4.01, 9.549, 24.856], [0.624, 10.183, 22.049], [0.511, 2.824, 26.26], [4.218, 7.457, 22.66], [9.263, 6.774, 26.608], [7.366, 4.527, 18.939], [9.262, 5.405, 25.14], [2.261, 5.412, 25.145], [5.123, 4.565, 21.114], [4.457, 0.936, 20.386], [5.765, 3.971, 26.678], [1.17, 2.477, 16.615], [2.252, 0.36, 23.035], [5.76, 6.777, 26.606], [0.513, 1.576, 24.673], [7.511, 2.822, 26.256], [2.485, 6.0, 22.886], [6.068, 5.991, 18.545], [9.26, 9.215, 26.666], [4.686, 3.101, 22.282], [7.348, 0.558, 15.817], [9.263, 0.161, 25.149], [6.009, 1.384, 17.25], [7.51, 6.818, 24.652], [4.061, 1.263, 22.432], [4.066, 0.055, 14.23], [5.404, 3.121, 16.201], [3.973, 3.047, 17.06], [2.736, 0.192, 17.827], [7.443, 8.404, 13.971], [3.192, 1.117, 15.218], [6.736, 3.876, 17.005], [2.175, 6.112, 19.212], [7.586, 8.001, 21.145], [10.159, 1.645, 21.468], [3.268, 4.945, 19.934], [1.335, 0.786, 16.961], [2.845, 7.71, 19.087], [5.779, 3.286, 19.674], [1.714, 5.59, 17.699], [2.359, 2.528, 21.443], [9.194, 5.89, 22.993], [5.4, 10.016, 15.189], [6.695, 6.53, 14.257], [0.765, 2.855, 20.971], [5.244, 9.229, 19.0], [0.682, 3.124, 19.27], [0.786, 6.253, 20.241], [10.357, 8.644, 17.465], [9.553, 2.792, 17.644], [9.085, 9.174, 18.424], [9.086, 7.933, 12.985], [0.925, 10.353, 15.639], [5.043, 4.582, 15.126], [8.745, 1.938, 16.082], [6.515, 4.024, 13.108], [8.073, 2.483, 18.981], [3.039, 9.263, 14.045]]}, "structure_after_r2SCAN": {"cell_angstrom": [10.5, 10.5, 32.0], "elements": "O O Si Si Si Si O Si O O O Si O O O O O O O O Si Si Si Si O O O O O O O Si O O O O O O Si O Si O O O Si Si Si Si O O Si Si Si O O O Si O O O O O O Si Si Si O O O O O O Hf O O O Hf O Hf O O Hf Hf O Hf O O O O Hf O Hf Hf O O O O O O O O O O O O O O O O Hf O O Hf Hf O Hf O O O O Hf Hf Hf O Hf Hf Hf Hf O O O O O O Hf O O O O Hf Hf O O Hf Tc Tc O O Zr O O Tc O O O Tc O O O O O O O Tc O O O O Zr Tc O O O O O O O", "tags": "010000111110011101010010010000100010011011011011111011111011000100110000112111222221222122211122112221212111111212222112121212211211222112112121111111111111111111111111111111111", "positions_angstrom": [[1.488, 1.186, 7.12], [3.756, 1.506, 10.059], [5.208, 3.607, 6.465], [2.001, 6.512, 8.686], [0.108, 1.765, 7.815], [2.524, 10.424, 6.895], [0.566, 3.516, 11.128], [8.217, 0.791, 12.171], [3.613, 3.32, 11.938], [4.236, 0.845, 12.607], [11.048, 0.712, 18.053], [10.142, 4.735, 8.115], [2.964, 9.984, 8.413], [9.398, 8.21, 10.367], [4.762, 9.675, 10.367], [9.73, 1.3, 11.886], [0.076, 7.246, 5.321], [4.552, 5.597, 12.924], [6.92, 10.474, 6.333], [5.821, 9.169, 12.811], [5.449, 0.636, 6.667], [6.545, 5.991, 6.606], [3.801, 4.903, 11.673], [3.738, 6.014, 6.33], [5.057, 3.62, 8.081], [6.637, 3.957, 10.234], [7.717, 6.801, 5.85], [5.443, 2.107, 5.988], [2.614, 6.814, 5.497], [1.752, 9.341, 5.963], [2.248, 7.439, 9.923], [5.653, 4.68, 9.144], [9.348, 0.839, 7.306], [1.266, 7.563, 7.689], [6.661, 7.999, 10.592], [9.539, 5.99, 7.294], [3.376, 6.123, 7.914], [3.944, 7.81, 11.772], [9.862, 4.575, 10.946], [9.103, 8.836, 6.436], [5.321, 8.591, 11.382], [0.252, 1.586, 9.425], [10.342, 3.314, 7.335], [7.147, 1.954, 11.854], [7.206, 3.546, 11.694], [9.23, 7.217, 6.25], [3.34, 1.777, 11.588], [5.828, 5.317, 13.845], [4.486, 5.186, 10.208], [9.253, 4.498, 9.436], [0.437, 1.906, 11.014], [4.172, 0.146, 9.292], [2.432, 7.297, 11.502], [8.699, 4.07, 11.902], [10.266, 6.041, 11.394], [1.127, 8.063, 12.107], [10.084, 7.603, 11.731], [7.96, 9.428, 8.53], [1.792, 1.332, 11.697], [7.877, 10.187, 11.061], [6.523, 4.466, 6.039], [3.907, 4.44, 5.902], [3.986, 0.092, 6.147], [7.962, 8.93, 10.078], [1.427, 7.761, 6.073], [8.323, 10.082, 7.104], [9.603, 4.655, 17.847], [2.395, 5.696, 11.766], [5.176, 6.732, 6.139], [1.083, 5.178, 8.726], [6.45, 5.825, 8.257], [5.37, 0.556, 8.286], [7.904, 6.584, 22.472], [5.478, 6.778, 20.861], [8.062, 4.366, 24.817], [8.549, 10.431, 17.885], [7.879, 9.858, 22.308], [6.276, 2.033, 14.898], [8.063, 8.147, 26.196], [1.068, 6.901, 24.614], [4.563, 4.372, 24.826], [6.313, 5.483, 25.1], [4.561, 8.15, 26.202], [8.198, 9.08, 15.689], [6.313, 0.239, 25.109], [1.063, 4.371, 24.826], [9.812, 1.601, 26.589], [0.914, 4.408, 21.688], [2.812, 1.606, 26.596], [4.562, 2.902, 26.22], [6.313, 1.603, 26.586], [1.158, 6.491, 22.468], [3.959, 9.855, 19.778], [6.25, 0.399, 22.976], [2.813, 9.298, 26.633], [2.812, 4.051, 26.639], [8.671, 7.796, 18.587], [7.79, 0.376, 20.672], [9.809, 4.047, 26.638], [1.065, 9.625, 24.816], [4.555, 1.653, 24.633], [4.16, 9.036, 21.559], [2.811, 6.856, 26.58], [6.589, 8.247, 22.988], [8.061, 1.649, 24.631], [7.741, 5.245, 20.838], [9.746, 10.282, 22.901], [6.179, 5.618, 22.952], [10.202, 9.529, 20.045], [6.774, 7.679, 19.547], [2.165, 10.517, 20.31], [4.551, 6.901, 24.616], [6.827, 1.336, 19.29], [1.064, 8.148, 26.201], [6.315, 9.294, 26.628], [2.813, 0.244, 25.114], [8.063, 9.621, 24.81], [1.262, 8.331, 22.08], [8.039, 0.198, 13.67], [4.561, 9.626, 24.816], [1.169, 10.255, 22.007], [1.062, 2.902, 26.221], [4.778, 7.51, 22.632], [9.814, 6.851, 26.568], [7.897, 4.562, 18.881], [9.813, 5.482, 25.1], [2.812, 5.488, 25.105], [5.674, 4.638, 21.07], [4.998, 0.984, 20.376], [6.316, 4.048, 26.639], [1.656, 2.436, 16.487], [2.799, 0.446, 22.984], [6.311, 6.854, 26.567], [1.064, 1.653, 24.634], [8.062, 2.9, 26.217], [3.047, 6.065, 22.832], [6.637, 6.05, 18.47], [9.811, 9.292, 26.626], [5.203, 3.201, 22.247], [7.783, 0.542, 15.823], [9.814, 0.238, 25.109], [6.491, 1.356, 17.248], [8.061, 6.895, 24.612], [4.603, 1.366, 22.433], [4.443, -0.137, 14.176], [5.803, 3.094, 16.214], [4.42, 2.914, 17.138], [3.26, 0.19, 17.758], [7.513, 8.472, 13.991], [3.654, 0.979, 15.187], [7.138, 3.863, 16.98], [2.759, 6.203, 19.128], [8.126, 8.086, 21.125], [10.762, 1.746, 21.455], [3.83, 5.019, 19.844], [1.857, 0.759, 16.89], [3.492, 7.762, 18.959], [6.334, 3.33, 19.658], [2.265, 5.668, 17.632], [2.922, 2.59, 21.291], [9.752, 5.957, 22.943], [5.819, 9.912, 15.166], [6.653, 6.632, 14.199], [1.322, 2.957, 20.883], [5.863, 9.315, 19.012], [1.154, 3.189, 19.183], [1.4, 6.384, 20.176], [10.977, 8.646, 17.527], [10.067, 2.79, 17.548], [9.694, 9.199, 18.461], [9.09, 7.926, 12.942], [1.42, 10.237, 15.641], [5.286, 4.542, 15.21], [9.202, 1.886, 16.027], [6.531, 4.14, 13.017], [8.597, 2.498, 18.887], [3.397, 9.076, 14.162]]}, "run_times": ["melt and quench of 2 cells with the learned potential PET-MAD, 64 runs (177 atoms): 2,389 to 5,946 s each on 4 vCPUs (AMD EPYC, Intel Xeon).", "r²SCAN relaxation, 128 runs (177 atoms): 175 to 1,146 s each on 16 vCPUs (AMD EPYC, Intel Xeon).", "HSE06 single point, 2 runs (177 atoms): 829 to 1,433 s each on 16 vCPUs (AMD EPYC, Intel Xeon)."]}